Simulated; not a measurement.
{"material": "amorphous Sb₅₇Ge₁₃Se₃₀", "nominal_atomic_percent": {"Ge": 13.0, "Sb": 57.0, "Se": 30.0}, "how_its_cells_were_made": "A learned potential (a NEP) cooled 6 melts of about 100 atoms (starting temperature 1200 K) at 0.7 to 2.1 K/ps, under 0.3 GPa, and another, PET-MAD, annealed them. VASP, in r²SCAN+rVV10 without spin, then relaxed each glass's atoms and volume at 0 K. The melts were cooled under a load, which was chosen to bring six trial glasses near their measured densities. So fast a quench leaves more disorder than a real glass has, and the composition may really crystallise or unmix.", "cell": "Number 5 of 6. One cell's values scatter about the glass's.", "atoms_in_the_cell": {"Ge": 13, "Sb": 56, "Se": 30}, "structure": {"method": "A learned potential's quench, last relaxed in r²SCAN+rVV10 by our DFT code.", "cubic_cell_side_angstrom": 14.321, "positions_angstrom": {"Ge": [[5.98, 10.16, 3.05], [8.8, 9.44, 0.3], [8.72, 7.73, 3.28], [2.02, 7.5, 7.67], [4.3, 10.54, 9.12], [0.47, 3.82, 8.08], [13.09, 1.22, 0.21], [0.25, 1.45, 8.84], [13.52, 8.03, 1.38], [3.96, 4.45, 7.71], [4.11, 11.59, 0.5], [14.23, 11.43, 1.3], [1.99, 12.2, 12.25]], "Sb": [[6.74, 2.04, 12.79], [11.03, 5.95, 9.46], [10.79, 10.07, 10.53], [13.32, 3.21, 3.8], [3.05, 1.11, 4.24], [11.32, 6.81, 4.13], [11.45, 12.89, 8.03], [2.15, 12.84, 5.21], [5.99, 6.44, 0.03], [1.77, 4.46, 0.91], [5.55, 1.47, 6.05], [7.65, 3.92, 9.12], [10.05, 4.06, 5.53], [12.01, 6.74, 13.89], [8.94, 6.44, 7.43], [3.17, 7.65, 2.49], [1.34, 13.4, 7.98], [13.69, 6.85, 5.9], [5.56, 7.26, 6.0], [8.41, 2.16, 7.0], [8.64, 13.6, 7.67], [11.67, 12.01, 5.21], [11.93, 4.99, 1.89], [4.04, 2.51, 13.74], [13.9, 10.77, 6.56], [5.61, 9.72, 11.4], [12.08, 1.32, 7.7], [9.93, 8.97, 6.3], [0.56, 1.74, 11.47], [5.56, 3.85, 1.46], [6.36, 1.48, 10.01], [10.81, 1.79, 3.69], [5.84, 10.22, 6.93], [3.77, 4.69, 11.79], [8.33, 10.39, 8.32], [9.5, 0.87, 14.12], [7.18, 1.07, 3.68], [12.35, 8.62, 7.81], [13.24, 4.11, 11.4], [13.15, 9.68, 12.22], [13.86, 13.45, 3.95], [4.1, 13.27, 8.95], [7.05, 12.18, 11.04], [4.9, 14.03, 2.57], [6.07, 13.6, 13.48], [3.76, 2.67, 9.71], [14.26, 11.89, 10.58], [10.27, 14.22, 11.34], [13.03, 13.99, 12.21], [9.41, 3.56, 1.82], [12.22, 9.47, 3.27], [9.48, 11.68, 12.51], [7.46, 7.92, 9.66], [0.78, 1.82, 2.06], [8.3, 12.9, 4.88], [5.45, 12.74, 5.45]], "Se": [[9.43, 10.1, 2.6], [0.93, 9.34, 0.44], [9.03, 6.97, 0.95], [3.45, 7.02, 14.22], [9.54, 7.81, 11.28], [1.99, 4.3, 6.32], [11.43, 14.21, 1.39], [3.47, 10.44, 2.66], [6.27, 5.4, 11.94], [12.6, 4.62, 7.33], [13.89, 1.17, 5.75], [8.09, 13.19, 0.79], [11.68, 2.99, 13.71], [0.43, 6.21, 2.48], [3.15, 8.0, 5.46], [2.05, 9.73, 8.84], [5.86, 7.57, 3.23], [9.84, 3.82, 10.49], [3.52, 4.61, 2.92], [12.23, 11.23, 14.1], [1.52, 13.03, 0.16], [3.5, 13.9, 11.45], [14.32, 5.81, 13.04], [0.95, 5.24, 9.9], [3.21, 10.21, 12.73], [5.57, 4.41, 5.97], [0.32, 9.24, 4.58], [4.21, 6.7, 8.61], [8.13, 4.65, 3.87], [6.29, 9.9, 0.58]]}}, "density": {"method": "The volume that VASP's r²SCAN+rVV10 gave after the learned potential's quench.", "known_error": "It was about 4% under the measured density in 32 chalcogenide glasses and films.", "g_per_cm3": 5.73}, "thermal_conductivity": {"method": "Calculated by the harmonic theory of Allen and Feldman, in r²SCAN+rVV10 without spin, by our plane-wave PAW DFT code. That relaxed the cell's atoms again at its volume, to 0.003 eV/Å, and found its force constants by perturbation theory, at 300 eV and Γ. They were interpolated to 4×4×4 wavevectors. The long-ranged forces of the Born charges are left out in this cell, where the filled and empty levels at that k-point, which may be a defect's, lie within 0.5 eV, and the levels there are smeared by 0.05 eV. A mode's diffusivity sums its couplings to the others by the heat flux, and we gave that sum's delta function a Gaussian's standard deviation of 0.35 meV, which is four spacings of the lower half of the modes. The modes have Bose–Einstein statistics, and the structure is frozen at every temperature. Anharmonicity, the long free paths of sound waves, any electrons' heat and a film's interfaces are left out.", "known_error": "It usually reads low, and it failed its check on changes. For about 35 chalcogenide glasses and films at room temperature, it gave a median of about 0.75 of the measured value, and 0.6 to 1.15 for eight in ten. Most bulk selenides read about 0.7, as did Ge₂Sb₂Te₅, the best-measured film, while one laboratory's films and two Te-rich glasses mostly read high. It followed the changes among bulk Ge–Ga–Se glasses, but among like tellurides it did worse than assuming none. Other temperatures are unchecked, and many such glasses soften or crystallise below 600 K.", "at_300_k_w_per_m_k": 0.179, "along_x_y_and_z_at_300_k_w_per_m_k": [0.196, 0.172, 0.168], "by_temperature_w_per_m_k": {"100 K": 0.165, "150 K": 0.173, "200 K": 0.176, "250 K": 0.178, "300 K": 0.179, "400 K": 0.179, "500 K": 0.18, "600 K": 0.18}}, "notes_on_the_results": {"remarks": ["1 of the 6 melts showed Bragg peaks at first, and ended amorphous only when cooled again, faster."]}, "run_times": ["r²SCAN+rVV10 relaxation, perturbation theory and Allen–Feldman sums in our DFT code (99 atoms): 1,018 s on 16 vCPUs (AMD EPYC)."]}